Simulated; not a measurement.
{"formula": "Ba2SnBi4", "space_group": "I4/mmm", "property": "Mössbauer parameters", "of": {"nucleus": "119Sn"}, "method": {"name": "r²SCAN+rVV10", "program": "dft", "known_error": "In our tests its isomer shifts missed 27 measured ones by 0.12 mm/s on average, and its splittings were typically a quarter off, and too large for tin(II)."}, "notes": ["The parameters are for atoms at rest. Velocities are for the γ ray of 23.87 keV. The splitting has the sign of eQVzz, for the excited level's tabulated quadrupole moment Q of −132 mb (Stone, IAEA, INDC(NDS)-0833, 2021).", "The isomer shift is against CaSnO₃ or SnO₂, from the density at the nucleus by a straight line that is fitted to the measured shifts of 27 sites. How well it ranks similar crystals hasn't been tested.", "Spin–orbit coupling is left out, which can move the gradients at and beside Sn and Bi. In our tests it moved some heavy elements' by next to nothing, and Bi's in Bi₂Se₃ by over half."], "structure": {"cell": {"a": 6.895, "c": 10.693}, "sites": [["Ba", "4c", 0, 0.5, 0], ["Sn", "2a", 0, 0, 0], ["Bi", "8f", 0.25, 0.25, 0.25]], "relaxed_in": "r²SCAN+rVV10", "starting_structure": "a calculated one from the Alexandria database"}, "values": {"sites": {"Sn": {"isomer_shift_mm_per_s": 2.88, "quadrupole_splitting_mm_per_s": -1.54, "Vzz_1e21_V_per_m2": 18.5, "asymmetry": 0, "Vzz_axis": "along c"}}}, "ground_state": {"method": "r²SCAN+rVV10", "program": "dft", "energy_above_hull_meV_per_atom": 131, "magnetic_order": "none"}, "notes_on_the_results": {"notes": ["By Löwdin's projections, Sn's valence shell holds 1.60 s and 2.31 p electrons, of which the p orbital along the axis of Vzz holds 0.65 electrons, and the two across it 0.83 each on average. These counts move charge from anions to cations, so they compare only between sites with like neighbours, and to about 0.03 electron. In our tests an imbalance of under 0.2 electron followed the gradient poorly. In a few test crystals an s electron was worth about +3.6 mm/s of shift, and a p electron −0.4."]}, "run_times": {"this_property": ["r²SCAN+rVV10 single point with electric field gradients, 2 runs (7 atoms): 12 s (1,600 k-points) and 13 s (9×9×9 k-mesh) on 16 vCPUs.", "r²SCAN+rVV10 single point (7 atoms, 7×7×7 k-mesh): 28 s on 4 vCPUs (Intel Xeon).", "Together these used 8.5 vCPU-minutes."]}}